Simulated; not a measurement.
{"material": "F-43m ZnSe(110) on R-3c InF₃(01-12)", "family": "junctions of semiconductors and insulators", "design": {"substrate": "InF3", "film": "ZnSe", "fit": 1}, "method": "One abrupt interface between two stoichiometric slabs in vacuum, at 0 K, with the film strained to the substrate. Indices are on the axes of each space group's standard setting. Each crystal was relaxed beforehand in r²SCAN+rVV10 in VASP. The learned potential PET-MAD ranked its faces and endings, and with D3 chose the arrangement, and but for magnetic metals and some other magnets set the film's thinning and inner displacements and each slab's far face, which DFT holds as they are. r²SCAN+rVV10 in our DFT code (PAW, 480 eV, dipole correction) relaxed up to 6 Å on each side of the interface, and the same atoms of each slab alone, for up to three pairs of endings. The values are those of the pair with the highest work of separation less the cost of its two cuts, which is the potential's less what the bare slabs gain in DFT. Band edges are those of the unstrained bulk crystals in HSE06, plus any spin–orbit shift from r²SCAN in VASP, lined up by the atoms' potentials in each slab's middle, and followed to the interface along any field there.", "check_against_measurements": {"summary": "The valence offsets were compared with published measurements on 103 pairs, whatever face was measured, and the conduction offsets on 40, many of them derived from measured gaps. They were 0.91 and 0.93 eV off (root mean square). Half of the valence offsets were within 0.38 eV, but 19 missed by over 1 eV, and the worst by 3.9 eV. Sorted afterwards, those with a face that is said to be made neutral by a partly filled plane, or with a warning of a field, did no better than predicting no change, and those with a gap of over 6 eV were about 1.2 eV off. The work and the dipole are unchecked. About a fifth of the library was added after this comparison: most of its magnets, ordered alloys and semimetals, every crystal of over 24 atoms, and those with Pr, Nd or a noble gas.", "properties": {"valence offset": {"bar": "missed, with a mean error in a change of 0.92 eV, against a bar of 0.35 and 1.76 for predicting no change", "least_change_taken_as_resolved": "0.95 eV"}, "conduction offset": {"bar": "missed, with a mean error in a change of 0.70 eV, against a bar of 0.35 and 1.42 for predicting no change", "least_change_taken_as_resolved": "0.95 eV"}}}, "known_limit": "Our DFT code often warns that a k-mesh, which is shifted off Γ, lacks the crystal's symmetry. For 107 bulk crystals with that warning, the HSE06 gaps were within 0.1 eV of VASP's. Its effect on the slabs is untested.", "warnings": ["Nothing tests how far the two crystals would react in time, or whether this interface could be grown. Other faces, endings or oxygen contents can give very different values."], "caution": "Some of these results are doubtful; see the notes after them.", "substrate": {"formula": "InF3", "space_group": "R-3c", "lattice_lengths_A": [5.083, 5.083, 14.821], "face": "(01-12)", "cells_in_the_ending": 1, "outer_planes_before_relaxing": "F, F₂ at 1.3 Å, In₂ at 1.9 Å, F₂ at 2.5 Å (the cut goes through a plane of F₂, and leaves it partly filled, with F)", "on_the_relaxed_bare_face": "each element's outermost atom lies at a depth of 0.0 Å for F and 1.3 Å for In", "hse06_gap_eV": 6.44, "r2scan_rvv10_gap_without_spin_orbit_coupling_eV": 5.04, "spin_orbit_coupling_included": true, "bare_ionisation_energy_eV": 10.74, "bare_electron_affinity_eV": 4.31}, "film": {"formula": "ZnSe", "space_group": "F-43m", "lattice_lengths_A": [5.645, 5.645, 5.645], "face": "(110)", "cells_in_the_ending": 1, "outer_planes_before_relaxing": "ZnSe, ZnSe at 2.0 Å", "on_the_relaxed_bare_face": "each element's outermost atom lies at a depth of 0.0 Å for Se and 0.7 Å for Zn", "note": "The lattice lengths are the unstrained crystal's, and the bare levels the strained film's.", "hse06_gap_eV": 2.34, "r2scan_rvv10_gap_without_spin_orbit_coupling_eV": 1.87, "spin_orbit_coupling_included": true, "bare_ionisation_energy_eV": 6.17, "bare_electron_affinity_eV": 3.83}, "fit": "4 cells of ZnSe(110) on 3 of InF₃(01-12), with [001] along [01-1-1], in 87.6 Å² and 200 atoms; the film is strained by +1.8% and −4.5% in the plane and +0.4% along its normal", "values": {"valence_offset_eV": 4.64, "conduction_offset_eV": 0.54, "work_of_separation_J_per_m2": 0.65, "shortest_distance_across_A": 1.95, "interface_dipole_eV": 0.06, "alignment": "staggered (type II), with the lower conduction edge in InF₃ and the higher valence edge in ZnSe"}, "standard_errors": {}, "definitions": {"valence_offset_eV": "The film's valence edge less the substrate's.", "conduction_offset_eV": "The film's conduction edge less the substrate's.", "work_of_separation_J_per_m2": "The energy to part the interface into two relaxed slabs, with the film still strained.", "shortest_distance_across_A": "The shortest distance between an atom of the substrate and one of the film.", "interface_dipole_eV": "How far joining raises the film's levels against the substrate's, from where a common vacuum level puts them."}, "search": ["the learned potential PET-MAD, with D3's dispersion, relaxed 32 placings, and has a work of separation of 0.75 J/m² for this one", "InF₃ ends, before relaxing and in one cell of its face, in F, F₂ at 1.3 Å, In₂ at 1.9 Å, F₂ at 2.5 Å (the cut goes through a plane of F₂, and leaves it partly filled, with F)", "ZnSe ends, before relaxing and in one cell of its face, in ZnSe, ZnSe at 2.0 Å"], "other_endings": [], "bonding": "shortest distance across 1.95 Å (Zn–F, the film's atom first); contacts within 1.17 times their covalent radii and 0.7 Å of both atoms' shortest: Zn–F 3.4 per nm² at 1.95–1.99 Å, Se–In 3.4 per nm² at 2.71–2.81 Å", "structure": {"cell_A": [[0.0, 5.746, 0.0], [-15.248, 0.0, 0.0], [0.0, 0.0, 51.2]], "symbols": "F F F In In F F F F F F In In F F F F F F In In F F F F F F In In F F F F F F In In F F F F F F In In F F F F F F In In F F F F F F In In F F F F F F In In F F F F F F In In F F F F F F In In F F F F F F In In F F F F F F In In F F F F F F In In F F F F F F In In F F F Zn Se Zn Se Zn Se Zn Se Zn Se Zn Se Zn Se Zn Se Zn Se Zn Se Zn Se Zn Se Zn Se Zn Se Zn Se Zn Se Zn Se Zn Se Zn Se Zn Se Zn Se Zn Se Zn Se Zn Se Zn Se Zn Se Zn Se Zn Se Zn Se Zn Se Zn Se Zn Se Zn Se Zn Se Zn Se Zn Se Zn Se Zn Se Zn Se Zn Se", "substrate_atoms": 120, "positions_from_the_learned_potential_A": [[-8.52, 5.46, 6.51], [-5.9, 0.68, 7.77], [-6.62, 3.51, 7.69], [-7.62, 5.3, 8.24], [-10.2, 2.41, 8.49], [-9.24, 4.13, 8.96], [-8.46, 1.41, 8.89], [-5.97, 2.15, 10.33], [-6.92, 5.04, 10.21], [-8.51, 2.97, 11.57], [-9.29, 0.09, 11.56], [-10.17, 1.88, 12.17], [-7.62, 4.75, 12.17], [-6.76, 0.8, 12.77], [-5.95, 3.67, 12.77], [-8.43, 4.44, 14.06], [-9.36, 1.56, 14.06], [-5.95, 5.2, 15.35], [-6.76, 2.33, 15.35], [-7.62, 4.12, 15.95], [-10.17, 1.25, 15.95], [-9.3, 3.04, 16.55], [-8.49, 0.17, 16.55], [-5.89, 0.94, 17.85], [-6.82, 3.81, 17.85], [-8.49, 1.71, 19.14], [-9.3, 4.58, 19.14], [-10.17, 0.62, 19.72], [-7.61, 3.5, 19.69], [-6.73, 5.26, 20.37], [-5.99, 2.39, 20.38], [-8.48, 3.23, 21.56], [-9.4, 0.4, 21.66], [-5.95, 3.99, 23.01], [-6.77, 1.17, 23.05], [-7.69, 2.98, 23.42], [-10.16, 0.04, 23.56], [-9.38, 1.92, 24.06], [-8.38, 4.85, 23.99], [-7.33, 2.83, 25.45], [-3.43, 5.46, 6.51], [-0.82, 0.68, 7.77], [-1.53, 3.51, 7.69], [-2.54, 5.3, 8.24], [-5.11, 2.41, 8.49], [-4.16, 4.13, 8.96], [-3.38, 1.41, 8.89], [-0.89, 2.15, 10.33], [-1.83, 5.04, 10.21], [-3.43, 2.97, 11.57], [-4.21, 0.09, 11.56], [-5.08, 1.88, 12.17], [-2.54, 4.75, 12.17], [-1.67, 0.8, 12.77], [-0.87, 3.67, 12.77], [-3.35, 4.44, 14.06], [-4.28, 1.56, 14.06], [-0.87, 5.2, 15.35], [-1.67, 2.33, 15.35], [-2.54, 4.12, 15.95], [-5.08, 1.25, 15.95], [-4.21, 3.04, 16.55], [-3.41, 0.17, 16.55], [-0.81, 0.94, 17.85], [-1.74, 3.81, 17.85], [-3.41, 1.71, 19.14], [-4.21, 4.58, 19.14], [-5.09, 0.62, 19.73], [-2.53, 3.49, 19.72], [-1.66, 5.26, 20.37], [-0.89, 2.38, 20.38], [-3.22, 3.13, 21.68], [-4.37, 0.38, 21.71], [-0.82, 4.11, 23.16], [-1.63, 1.02, 23.31], [-2.47, 2.9, 23.57], [-5.14, 0.05, 23.62], [-4.17, 1.8, 24.31], [-3.56, 4.58, 24.07], [-1.58, 2.87, 25.45], [-13.6, 5.46, 6.51], [-10.98, 0.68, 7.77], [-11.7, 3.51, 7.69], [-12.71, 5.3, 8.24], [-0.03, 2.41, 8.49], [-14.32, 4.13, 8.96], [-13.54, 1.41, 8.89], [-11.05, 2.15, 10.33], [-12.0, 5.04, 10.21], [-13.6, 2.97, 11.57], [-14.38, 0.09, 11.56], [-15.25, 1.88, 12.17], [-12.71, 4.75, 12.17], [-11.84, 0.8, 12.77], [-11.03, 3.67, 12.77], [-13.51, 4.44, 14.06], [-14.44, 1.56, 14.06], [-11.03, 5.2, 15.35], [-11.84, 2.33, 15.35], [-12.71, 4.12, 15.95], [-15.25, 1.25, 15.95], [-14.38, 3.04, 16.55], [-13.57, 0.17, 16.55], [-10.97, 0.94, 17.85], [-11.9, 3.81, 17.85], [-13.57, 1.71, 19.14], [-14.38, 4.58, 19.14], [-0.0, 0.62, 19.72], [-12.7, 3.5, 19.68], [-11.81, 5.25, 20.37], [-11.1, 2.37, 20.4], [-13.56, 3.23, 21.55], [-14.5, 0.38, 21.66], [-10.86, 3.97, 22.91], [-11.86, 1.06, 22.98], [-12.61, 2.94, 23.33], [-15.05, 0.09, 23.64], [-14.36, 2.02, 24.0], [-13.28, 4.8, 23.88], [-11.96, 2.85, 25.28], [-6.5, 4.11, 44.01], [-8.41, 2.92, 44.69], [-4.59, 1.67, 42.61], [-6.5, 0.17, 42.48], [-6.5, 4.51, 40.48], [-4.59, 3.02, 40.53], [-4.59, 1.65, 38.51], [-6.5, 0.16, 38.51], [-6.5, 4.52, 36.51], [-4.59, 3.04, 36.51], [-4.59, 1.65, 34.5], [-6.5, 0.16, 34.5], [-6.5, 4.52, 32.5], [-4.59, 3.04, 32.5], [-4.65, 1.62, 30.52], [-6.52, 0.1, 30.42], [-6.49, 4.44, 28.32], [-4.56, 3.03, 28.55], [-4.5, 1.28, 26.95], [-6.36, 0.01, 26.27], [-10.32, 4.11, 44.01], [-12.22, 2.92, 44.69], [-8.4, 1.67, 42.61], [-10.31, 0.17, 42.48], [-10.31, 4.51, 40.48], [-8.4, 3.02, 40.53], [-8.4, 1.65, 38.51], [-10.31, 0.16, 38.51], [-10.31, 4.52, 36.51], [-8.4, 3.04, 36.51], [-8.4, 1.65, 34.5], [-10.31, 0.16, 34.5], [-10.31, 4.52, 32.5], [-8.4, 3.04, 32.5], [-8.4, 1.62, 30.48], [-10.31, 0.12, 30.43], [-10.31, 4.46, 28.35], [-8.4, 2.98, 28.46], [-8.28, 1.48, 26.53], [-10.31, 0.14, 26.34], [-14.13, 4.11, 44.01], [-0.78, 2.92, 44.69], [-12.22, 1.67, 42.61], [-14.12, 0.17, 42.48], [-14.12, 4.51, 40.48], [-12.22, 3.02, 40.53], [-12.22, 1.65, 38.51], [-14.12, 0.16, 38.51], [-14.12, 4.52, 36.51], [-12.22, 3.04, 36.51], [-12.22, 1.65, 34.5], [-14.12, 0.16, 34.5], [-14.12, 4.52, 32.5], [-12.22, 3.04, 32.5], [-12.2, 1.65, 30.49], [-14.08, 0.14, 30.48], [-14.15, 4.57, 28.38], [-12.25, 3.06, 28.51], [-12.27, 1.52, 26.65], [-14.3, 0.26, 26.43], [-2.69, 4.11, 44.01], [-4.6, 2.92, 44.69], [-0.78, 1.67, 42.61], [-2.69, 0.17, 42.48], [-2.68, 4.51, 40.48], [-0.78, 3.02, 40.53], [-0.78, 1.65, 38.51], [-2.69, 0.16, 38.51], [-2.69, 4.52, 36.51], [-0.78, 3.04, 36.51], [-0.78, 1.65, 34.5], [-2.69, 0.16, 34.5], [-2.69, 4.52, 32.5], [-0.78, 3.04, 32.5], [-0.74, 1.59, 30.56], [-2.71, 0.2, 30.58], [-2.66, 4.56, 28.59], [-0.77, 3.11, 28.71], [-0.98, 1.65, 26.87], [-2.61, 5.74, 26.57]], "relaxed_positions_A": [[-8.52, 5.46, 6.51], [-5.9, 0.68, 7.77], [-6.62, 3.51, 7.69], [-7.62, 5.3, 8.24], [-10.2, 2.41, 8.49], [-9.24, 4.13, 8.96], [-8.46, 1.41, 8.89], [-5.97, 2.15, 10.33], [-6.92, 5.04, 10.21], [-8.51, 2.97, 11.57], [-9.29, 0.09, 11.56], [-10.17, 1.88, 12.17], [-7.62, 4.75, 12.17], [-6.76, 0.8, 12.77], [-5.95, 3.67, 12.77], [-8.43, 4.44, 14.06], [-9.36, 1.56, 14.06], [-5.95, 5.2, 15.35], [-6.76, 2.33, 15.35], [-7.62, 4.12, 15.95], [-10.17, 1.25, 15.95], [-9.3, 3.04, 16.55], [-8.49, 0.17, 16.55], [-5.89, 0.94, 17.85], [-6.82, 3.81, 17.85], [-8.49, 1.71, 19.14], [-9.3, 4.58, 19.14], [-10.16, 0.62, 19.75], [-7.62, 3.5, 19.7], [-6.76, 5.29, 20.31], [-5.96, 2.42, 20.33], [-8.49, 3.2, 21.54], [-9.44, 0.38, 21.67], [-5.97, 4.02, 22.92], [-6.77, 1.2, 22.96], [-7.69, 2.99, 23.41], [-10.2, 0.05, 23.61], [-9.38, 1.95, 24.02], [-8.37, 4.88, 23.92], [-7.29, 2.82, 25.41], [-3.43, 5.46, 6.51], [-0.82, 0.68, 7.77], [-1.53, 3.51, 7.69], [-2.54, 5.3, 8.24], [-5.11, 2.41, 8.49], [-4.16, 4.13, 8.96], [-3.38, 1.41, 8.89], [-0.89, 2.15, 10.33], [-1.83, 5.04, 10.21], [-3.43, 2.97, 11.57], [-4.21, 0.09, 11.56], [-5.08, 1.88, 12.17], [-2.54, 4.75, 12.17], [-1.67, 0.8, 12.77], [-0.87, 3.67, 12.77], [-3.35, 4.44, 14.06], [-4.28, 1.56, 14.06], [-0.87, 5.2, 15.35], [-1.67, 2.33, 15.35], [-2.54, 4.12, 15.95], [-5.08, 1.25, 15.95], [-4.21, 3.04, 16.55], [-3.41, 0.17, 16.55], [-0.81, 0.94, 17.85], [-1.74, 3.81, 17.85], [-3.41, 1.71, 19.14], [-4.21, 4.58, 19.14], [-5.08, 0.62, 19.76], [-2.54, 3.49, 19.73], [-1.69, 5.29, 20.32], [-0.87, 2.41, 20.32], [-3.21, 3.1, 21.67], [-4.41, 0.37, 21.73], [-0.84, 4.14, 23.13], [-1.62, 1.05, 23.26], [-2.47, 2.91, 23.59], [-5.2, 0.06, 23.66], [-4.19, 1.82, 24.3], [-3.58, 4.59, 24.01], [-1.55, 2.87, 25.43], [-13.6, 5.46, 6.51], [-10.98, 0.68, 7.77], [-11.7, 3.51, 7.69], [-12.71, 5.3, 8.24], [-0.03, 2.41, 8.49], [-14.32, 4.13, 8.96], [-13.54, 1.41, 8.89], [-11.05, 2.15, 10.33], [-12.0, 5.04, 10.21], [-13.6, 2.97, 11.57], [-14.38, 0.09, 11.56], [-15.25, 1.88, 12.17], [-12.71, 4.75, 12.17], [-11.84, 0.8, 12.77], [-11.03, 3.67, 12.77], [-13.51, 4.44, 14.06], [-14.44, 1.56, 14.06], [-11.03, 5.2, 15.35], [-11.84, 2.33, 15.35], [-12.71, 4.12, 15.95], [-15.25, 1.25, 15.95], [-14.38, 3.04, 16.55], [-13.57, 0.17, 16.55], [-10.97, 0.94, 17.85], [-11.9, 3.81, 17.85], [-13.57, 1.71, 19.14], [-14.38, 4.58, 19.14], [0.0, 0.62, 19.75], [-12.71, 3.5, 19.69], [-11.84, 5.28, 20.31], [-11.07, 2.4, 20.34], [-13.55, 3.2, 21.54], [-14.55, 0.37, 21.69], [-10.87, 3.99, 22.86], [-11.83, 1.1, 22.9], [-12.6, 2.95, 23.33], [-15.07, 0.09, 23.71], [-14.36, 2.05, 23.96], [-13.25, 4.84, 23.8], [-11.92, 2.84, 25.27], [-6.5, 4.09, 44.0], [-8.41, 2.9, 44.67], [-4.59, 1.65, 42.59], [-6.5, 0.16, 42.46], [-6.5, 4.49, 40.47], [-4.59, 3.0, 40.52], [-4.59, 1.63, 38.49], [-6.5, 0.15, 38.49], [-6.5, 4.5, 36.49], [-4.59, 3.02, 36.49], [-4.59, 1.63, 34.49], [-6.5, 0.15, 34.49], [-6.5, 4.5, 32.48], [-4.59, 3.02, 32.48], [-4.64, 1.62, 30.51], [-6.51, 0.09, 30.39], [-6.48, 4.43, 28.32], [-4.56, 3.01, 28.52], [-4.48, 1.32, 26.86], [-6.36, -0.01, 26.22], [-10.32, 4.09, 44.0], [-12.22, 2.9, 44.67], [-8.4, 1.65, 42.59], [-10.31, 0.16, 42.46], [-10.31, 4.49, 40.47], [-8.4, 3.0, 40.52], [-8.4, 1.63, 38.49], [-10.31, 0.15, 38.49], [-10.31, 4.5, 36.49], [-8.4, 3.02, 36.49], [-8.4, 1.63, 34.49], [-10.31, 0.15, 34.49], [-10.31, 4.5, 32.48], [-8.4, 3.02, 32.48], [-8.4, 1.61, 30.48], [-10.3, 0.11, 30.41], [-10.3, 4.44, 28.37], [-8.4, 2.96, 28.44], [-8.28, 1.48, 26.5], [-10.31, 0.11, 26.32], [-14.13, 4.09, 44.0], [-0.78, 2.9, 44.67], [-12.22, 1.65, 42.59], [-14.12, 0.16, 42.46], [-14.12, 4.49, 40.47], [-12.22, 3.0, 40.52], [-12.22, 1.63, 38.49], [-14.12, 0.15, 38.49], [-14.12, 4.5, 36.49], [-12.22, 3.02, 36.49], [-12.22, 1.63, 34.49], [-14.12, 0.15, 34.49], [-14.12, 4.5, 32.48], [-12.22, 3.02, 32.48], [-12.2, 1.63, 30.49], [-14.09, 0.13, 30.46], [-14.15, 4.54, 28.38], [-12.25, 3.04, 28.5], [-12.26, 1.51, 26.64], [-14.29, 0.23, 26.4], [-2.69, 4.09, 44.0], [-4.6, 2.9, 44.67], [-0.78, 1.65, 42.59], [-2.69, 0.16, 42.46], [-2.68, 4.49, 40.47], [-0.78, 3.0, 40.52], [-0.78, 1.63, 38.49], [-2.69, 0.15, 38.49], [-2.69, 4.5, 36.49], [-0.78, 3.02, 36.49], [-0.78, 1.63, 34.49], [-2.69, 0.15, 34.49], [-2.69, 4.5, 32.48], [-0.78, 3.02, 32.48], [-0.75, 1.58, 30.56], [-2.71, 0.18, 30.55], [-2.67, 4.55, 28.56], [-0.78, 3.09, 28.69], [-0.97, 1.62, 26.86], [-2.61, 5.72, 26.51]], "largest_force_eV_per_A": 0.048}, "notes_on_the_results": {"warnings": ["InF₃'s bare levels, and so the dipole, are those of its partly filled plane, and may be far from a real surface's. So may the line-up, where the crystals hardly bond.", "Alone, the slab of InF₃ has rearranged, moving an atom of F by 2.1 Å. Its bare levels are that slab's, and the work is measured against it.", "The calculated cell of InF₃ differs in shape from its measured one by over 5%, so the fit and the strains may not be the real crystal's."]}, "run_times": ["structure search with the learned potential PET-MAD and D3 (200 atoms): 442 s on 16 vCPUs (AMD EPYC).", "r²SCAN+rVV10 potentials and edges of a bulk crystal in our DFT code, 2 runs (2 to 8 atoms): 5 to 10 s each on 16 vCPUs (AMD EPYC, Intel Xeon).", "HSE06 band edges of a bulk crystal in our DFT code, 2 runs (2 to 8 atoms): 6 to 8 s each on 16 vCPUs (AMD EPYC, Intel Xeon).", "r²SCAN+rVV10 relaxation of a slab in our DFT code, 3 runs (80 to 200 atoms): 62 to 1,943 s each on 16 vCPUs (AMD EPYC).", "r²SCAN+rVV10 single point of a slab in our DFT code, 3 runs (80 to 200 atoms): 98 to 385 s each on 16 vCPUs (AMD EPYC)."]}